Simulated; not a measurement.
{"step": "CH2NH* → CH2N* + H*", "face": "Al₃Ti(110)", "about": "Part of a network of reactions for the thermal atomic layer deposition of Al3Ti on itself. The slab was cut from the crystal at rev-vdW-DF2's lattice (a = 3.833, c = 8.610 Å), and is 8.1 Å thick, with its lowest 57% of atoms held and Al outermost. In rev-vdW-DF2 it had the lowest surface energy of 23 endings of 9 low-index faces that aren't polar, each in its smallest cell, at chemical potentials midway between those of the film's equilibria with its two neighbouring solids. In rev-vdW-DF2's tests of this slab with Cl, CO and an adatom, a finer k-mesh than the energies' moved an energy of adsorption by up to 0.03 eV (1.9%), a wider cell (where the site was the same) by 0.007 eV (0.5%), and more held layers by 0.07 eV (4.5%), where the percentages are of those energies' mean size.", "method": "Plane-wave PAW DFT in our DFT code. rev-vdW-DF2 made the structures and vibrations, from starts that learned potentials proposed, and r²SCAN+rVV10, optB88-vdW and RPBE are single points on those structures. optB88-vdW is close kin to rev-vdW-DF2, so their agreement shows little, and RPBE has no dispersion, so it binds large fragments too weakly. A star marks what is adsorbed. Each fragment is alone in its cell on a clean face, where a film that grows is crowded and rough. Energies are electronic, with no zero-point energy unless they say so. The slab is Al66Ti18, with its lowest 48 atoms held, in a cell of 1.40 nm² by 25 Å, with a dipole correction. Its k-mesh is 2×2 shifted for structures and 3×3 shifted for energies, which are extrapolated from a Gaussian smearing of 0.2 eV. Each energy had a search for lower electronic states. rev-vdW-DF2's also tested for a magnet, and the other methods have spin only where it found one. Wavenumbers are with the slab held still, so by the reduced mass the stretch of a bond to one of its atoms is too low, by up to about half where that atom is much the lighter. Reactants and products are each at their lowest found, and apart, from runs that aren't among those timed here. Free molecules and solids were relaxed in rev-vdW-DF2 too, in cells and meshes of their own, and each method has one cutoff for them and the slab. Atoms count as bonded within 1.22 times the sum of their covalent radii plus 0.1 Å, and hollows of different stacking aren't told apart.", "search": "The learned potential PET-MAD began 18 scans and 40 guesses with the bonds half made, and refined the lowest, which it also tried at 24 other places. Another learned potential climbed from 32 copies of the lowest tops. DFT tried 1 of the lowest paths, and a lower one may exist. Moves between sites and conformers are taken to be faster than the step. One calculator jumped between all these structures, which is the likely cause of any warning on its trajectory's energy.", "known_errors": ["Against 15 barriers of small molecules on Ru, Rh, Ir and NiAl, derived from measurements (three are those of functionals that match molecular beams, one of them RPBE), the mean absolute error was 0.41 eV (46% of the mean size) in rev-vdW-DF2, 0.50 (55%) in r²SCAN+rVV10, 0.35 (39%) in optB88-vdW and 0.16 (18%) in RPBE. On average rev-vdW-DF2 put the 7 from the gas 0.56 eV (77%) too low, the 5 splittings on the surface 0.29 eV (31%) too low and the 3 recombinations 0.28 eV (22%) too high. In rev-vdW-DF2, 29 differences between them of over 0.2 eV (0.87 on average) were 58% off, and 86% had the right sign. So rev-vdW-DF2 missed our pass mark (0.2 eV and 25%, with differences under 50% off and 85% right in sign). RPBE met it. Trends between faces are barely tested. No measured case had a halogen, a precursor or a large ligand, or was on Mo or a silicide.", "A random 162 steps were searched again on PET-MAD alone, about three times as hard and from another seed. In rev-vdW-DF2 its top was over 0.1 eV lower (about 14% of a typical barrier) in 24, and that much higher in 11. Only 10 of the lower ones were converged saddles that lead to the products, and those were at most 0.5 eV lower.", "As a test of the program alone, VASP made r²SCAN+rVV10 single points on the same structures for 1099 steps of smaller fragments without spin. Its barriers differed from our DFT code's by a mean 0.004 eV (0.6% of their mean size), and by at most 0.03."], "outcome": "The top is a saddle that was converged on DFT's forces, with a negative curvature along its mode. DFT relaxations from its two sides gave the structures before and after it. Those could stop at 0.05 eV/Å, so either may be a shelf and no true minimum.", "top_above_the_reactants_eV": {"rev-vdW-DF2": 0.75, "r²SCAN+rVV10": 0.81, "optB88-vdW": 0.81, "RPBE": 0.84, "range": "0.09 eV, 11% of their mean size (0.06 eV without RPBE)"}, "top_above_the_free_molecule_eV": {"rev-vdW-DF2": -0.83, "r²SCAN+rVV10": -0.86, "optB88-vdW": -0.83, "RPBE": 0.03, "range": "0.89 eV, 140% of their mean size (0.03 eV without RPBE)", "signs": "too near zero to tell"}, "reaction_energy_eV": {"rev-vdW-DF2": -0.43, "r²SCAN+rVV10": -0.45, "optB88-vdW": -0.41, "RPBE": -0.25, "range": "0.20 eV, 52% of their mean size (0.04 eV without RPBE)", "signs": "agree"}, "rates": {"about": "By transition-state theory, at kT/h over the highest in free energy of the top and the two sides, with no tunnelling, diffusion or count of equivalent paths. Where two fragments meet, a constant is per site, and is to be multiplied by both coverages. The adsorbate's atoms vibrate harmonically on a rigid slab, with imaginary modes and those under 50 cm⁻¹ raised to that, which understates the entropy of what is loosely bound.", "°C": [200, 300, 400], "forward": {"rev-vdW-DF2_zero_point_change_to_the_top_eV": -0.2, "rev-vdW-DF2_prefactor_over_the_top_at_300_°C_per_s": "9.7e+12", "log10_rate_constant_per_s": {"rev-vdW-DF2": [7.0, 8.1, 8.9], "r²SCAN+rVV10": [6.4, 7.6, 8.5], "optB88-vdW": [6.4, 7.6, 8.5], "RPBE": [6.1, 7.3, 8.2], "range": [0.9, 0.8, 0.7], "range_without_RPBE": [0.6, 0.5, 0.4]}}, "backward": {"rev-vdW-DF2_zero_point_change_to_the_top_eV": -0.05, "rev-vdW-DF2_prefactor_over_the_top_at_300_°C_per_s": "8.9e+12", "log10_rate_constant_per_s": {"rev-vdW-DF2": [0.9, 3.0, 4.6], "r²SCAN+rVV10": [0.1, 2.4, 4.0], "optB88-vdW": [0.6, 2.8, 4.3], "RPBE": [1.8, 3.8, 5.2], "range": [1.7, 1.4, 1.2], "range_without_RPBE": [0.8, 0.6, 0.6]}}, "from_the_gas": {"about": "Of an ideal gas that is trapped at every collision, and then either leaves or takes this step, on 15 sites a nm².", "collisions_per_site_and_s_at_10_Pa": [15000.0, 14000.0, 13000.0], "log10_chance_per_collision": {"rev-vdW-DF2": [0.0, 0.0, 0.0], "r²SCAN+rVV10": [0.0, 0.0, 0.0], "optB88-vdW": [0.0, 0.0, 0.0], "RPBE": [-3.7, -3.8, -3.8], "range": [3.7, 3.8, 3.8], "range_without_RPBE": [0.0, 0.0, 0.0]}}}, "in_rev-vdW-DF2": {"apart": {"CH2NH*": "C to 1 Al; N to 1 Al and 1 Ti", "CH2N*": "C to 1 Ti; N to 2 Al and 1 Ti", "H*": "H to 2 Al and 1 Ti"}, "along_the_path": {"before": {"eV_against_the_top_on_the_structures_mesh": -0.76, "parting_N4–H5_Å": 1.03, "bonded": "C to 1 Al; N to 1 Al and 1 Ti"}, "top": {"eV_against_the_top_on_the_structures_mesh": 0.0, "parting_N4–H5_Å": 1.43, "bonded": "C to 1 Al; N to 2 Al and 1 Ti; H to 1 Ti"}, "after": {"eV_against_the_top_on_the_structures_mesh": -0.65, "parting_N4–H5_Å": 2.4, "bonded": "C to 1 Al; N to 2 Al and 1 Ti; H to 2 Al and 1 Ti"}}, "at_the_top": {"bonds_to_the_slab_Å": {"C1–Al(s)": [2.04], "N4–Al(s)": [1.89, 2.17], "N4–Ti(s)": [2.08], "H5–Ti(s)": [1.88]}, "own_bonds_Å": {"C1–H2": 1.1, "C1–H3": 1.1, "C1–N4": 1.43}, "bader_charge_e": -1.92, "bader_charges_e": {"C1": -0.17, "H2": 0.02, "H3": 0.02, "N4": -1.57, "H5": -0.21}, "work_function_eV": {"clean": 4.3, "with_it": 4.15}, "d_band_centre_of_the_bonded_atoms_when_clean_eV": 1.23, "largest_move_of_a_slab_atom_Å": 0.31, "wavenumbers_cm-1": "1192i 192 268 371 429 444 585 626 863 1102 1115 1391 1412 2926 3016", "structure_Å": "C1 0.00 0.00 1.75; H2 -0.62 0.87 2.02; H3 0.45 -0.50 2.62; N4 0.87 0.23 0.64; H5 1.39 1.56 0.57; Al(s) -0.85 -1.01 0.20; Ti(s) 0.70 1.27 -1.16; Al(s) 2.19 -0.97 0.01"}}, "notes": ["No barrier was sought between the gas and its adsorbed state."], "run_times": ["a search for a fragment's poses with the learned potential PET-MAD (89 atoms): 241 s on 16 vCPUs (Intel Xeon).", "a search for a step's saddles with the learned potential PET-MAD (89 atoms): 729 s on 16 vCPUs (AMD EPYC).", "rev-vdW-DF2 search for a saddle and its ends in our DFT code, with the learned potential PET-MAD choosing the steps (89 atoms): 286 s on 16 vCPUs (AMD EPYC).", "rev-vdW-DF2 relaxation of a slab in our DFT code (84 atoms): 22 s on 16 vCPUs (AMD EPYC).", "rev-vdW-DF2 single point on a slab in our DFT code, with a search for lower electronic states, 3 runs (84 to 89 atoms): 16 to 228 s each on 16 vCPUs (AMD EPYC).", "r²SCAN+rVV10 single point on a slab in our DFT code, with a search for lower electronic states, 2 runs (84 to 89 atoms): 87 to 112 s each on 16 vCPUs (AMD EPYC).", "optB88-vdW single point on a slab in our DFT code, with a search for lower electronic states, 2 runs (84 to 89 atoms): 23 to 36 s each on 16 vCPUs (AMD EPYC).", "RPBE single point on a slab in our DFT code, with a search for lower electronic states, 2 runs (84 to 89 atoms): 21 to 70 s each on 16 vCPUs (AMD EPYC, Intel Xeon).", "searches for saddles and their ends with a learned potential, and not DFT (89 atoms): 32 s on one shared H100.", "rev-vdW-DF2 force constants of an adsorbate by finite differences in our DFT code (89 atoms): 1,190 s on 16 vCPUs (Intel Xeon)."]}